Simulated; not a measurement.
{"material": "amorphous Fe₈₂B₁₂Co₆", "nominal_atomic_percent": {"B": 12.0, "Co": 6.0, "Fe": 82.0}, "how_its_cells_were_made": "The learned potential PET-OMat-S 1.0 cooled 4 melts of about 100 atoms (starting temperature 2600 to 2700 K) at 71 to 74 K/ps, with its pressure corrected to DFT's, to 45% of their starting temperature, and then to 300 K in a few ps. VASP, in r²SCAN at one k-point, with collinear spin from a ferromagnetic start, then relaxed each glass's atoms and volume at 0 K. So fast a quench leaves more disorder than a real glass has, and the composition may really crystallise or unmix.", "cell": "Number 1 of 4. One cell's values scatter about the glass's.", "atoms_in_the_cell": {"B": 12, "Co": 6, "Fe": 82}, "structure": {"method": "A learned potential's quench, relaxed in r²SCAN by VASP.", "cubic_cell_side_angstrom": 10.372, "positions_angstrom": {"B": [[8.24, 4.4, 3.76], [8.97, 2.58, 8.48], [2.08, 5.17, 4.01], [2.43, 1.82, 4.34], [6.1, 3.38, 0.42], [4.99, 6.06, 5.91], [3.56, 1.21, 0.62], [0.61, 9.84, 7.06], [10.11, 2.02, 1.0], [7.52, 0.8, 3.23], [4.93, 3.89, 3.49], [4.14, 2.58, 8.06]], "Co": [[0.69, 3.45, 1.86], [0.86, 5.62, 8.36], [2.67, 5.39, 9.84], [9.85, 7.11, 4.88], [5.17, 0.01, 1.19], [7.98, 7.43, 1.02]], "Fe": [[6.99, 1.53, 1.25], [0.03, 3.41, 7.05], [7.21, 9.24, 2.18], [3.16, 7.79, 8.89], [6.94, 5.34, 10.31], [3.61, 7.14, 1.22], [9.33, 9.16, 5.97], [9.12, 6.97, 7.28], [3.11, 0.8, 2.54], [5.16, 9.67, 8.8], [8.55, 3.19, 0.24], [6.52, 5.45, 7.55], [1.07, 7.79, 7.4], [3.78, 8.72, 3.06], [6.87, 3.32, 8.88], [5.21, 1.68, 9.79], [7.41, 9.08, 4.51], [9.32, 9.27, 8.42], [1.18, 9.47, 9.24], [0.52, 3.1, 9.54], [7.18, 9.36, 7.24], [8.68, 5.15, 1.7], [4.65, 4.13, 9.2], [9.18, 0.6, 4.31], [9.4, 0.93, 9.77], [6.82, 2.63, 4.0], [2.38, 3.75, 7.87], [0.25, 5.13, 0.3], [4.52, 2.1, 4.63], [4.86, 2.4, 1.94], [3.13, 10.32, 4.81], [9.16, 0.47, 1.81], [9.6, 7.05, 9.63], [5.14, 7.67, 7.36], [7.32, 1.08, 8.41], [0.82, 1.33, 3.08], [9.62, 8.86, 3.25], [5.16, 1.07, 7.17], [8.76, 5.1, 5.76], [7.4, 9.76, 10.13], [7.73, 3.12, 6.72], [7.98, 6.61, 3.56], [6.33, 4.97, 4.75], [3.28, 7.58, 5.63], [9.19, 1.03, 6.93], [7.14, 7.17, 5.97], [0.85, 1.24, 8.09], [5.25, 3.58, 6.63], [1.36, 0.88, 0.59], [6.67, 4.17, 2.25], [4.48, 4.75, 1.25], [2.9, 9.73, 7.27], [5.18, 9.5, 5.76], [10.22, 6.99, 1.99], [3.49, 5.84, 7.44], [7.1, 0.9, 5.61], [1.2, 8.91, 5.06], [9.76, 9.03, 0.59], [1.26, 5.77, 5.96], [5.54, 0.24, 3.49], [1.45, 9.23, 2.07], [8.86, 4.79, 8.58], [2.09, 5.41, 1.87], [6.01, 6.62, 2.08], [4.97, 6.38, 9.54], [0.85, 1.0, 5.57], [1.45, 7.39, 0.22], [4.06, 5.88, 3.5], [1.75, 7.18, 3.48], [2.72, 3.15, 0.46], [5.52, 7.58, 4.33], [2.91, 3.45, 3.1], [5.57, 8.27, 0.38], [9.36, 2.86, 4.93], [7.22, 7.49, 8.88], [2.86, 1.88, 6.49], [8.87, 2.72, 2.65], [2.97, 1.26, 9.0], [1.34, 3.45, 5.02], [3.52, 4.48, 5.38], [10.36, 5.04, 3.57], [3.21, 9.49, 0.29]]}}, "density": {"method": "The volume that VASP's r²SCAN gave after the learned potential's quench.", "known_error": "Against 31 measured amorphous metals it was 3% high on average, and its root-mean-square error in a change was 9%.", "g_per_cm3": 7.54}}